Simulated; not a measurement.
{"material": "amorphous SiO₂/largely crystalline HfO₂ with an oxide layer of 75% Ti and 25% Te", "family": "dipole layers between amorphous silica and largely crystalline hafnia", "design": {"dopant": "Ti", "codopant": "Te", "share": 25}, "added_cations_1e14_per_cm2": {"Te": 1.81, "Ti": 5.44}, "method": "Learned potentials made this structure. NEP89 quenched the two films, and PET-MAD relaxed them, and then, with every mass set to 25 u, melted the middle of the stack at 5000 K, held it at 3200 K for 4.5 ps, cooled it to 1400 K in 9 ps and then to 100 K, and relaxed it. r²SCAN at 500 eV (PAW, Γ point, dipole correction) then relaxed it for up to 12 steps, towards 0.12 eV/Å. Atoms tagged 0 stayed where the potentials put them, and those tagged 2 moved as one body. The undoped stacks' and crystalline oxides' values were calculated beforehand in the DFT code, with the same PAW files. A threshold shift is the vacuum step of a blank, which is the same stack with a layer of HfO₂, less this stack's.", "check_against_measurements": "This method missed its check: for six elements, differences between mean shifts were 0.32 V off, where 0.25 was allowed and predicting no change gives 0.44. That supports a large change's direction, and not its size. The other quantities are unchecked. No measured shift was compared for Te. Measured with Ti alone, in other stacks: about +0.25 V for 1 nm of its oxide (Maeng et al., Applied Physics Letters 96, 082905, 2010).", "limits": "There is no silicon channel, gate metal or fixed charge, and the layer was put at the interface by hand. The potentials have no explicit long-range electrostatics. PET-MAD's energies favour large dipoles more than r²SCAN's do, so it probably exaggerates differences between layers. The slab's free faces can set its gap. The melt's height is fixed by an assumed volume for each oxide, which the added thickness mostly repeats.", "note": "This is one small glass. Its step scatters from glass to glass by 0.6 to 1.2 V, depending on the layer, so only the mean of many is a prediction. A state's shares are as the DFT code divides it among the atoms, and another division would give other shares.", "zero_of_the_shifts": "The blank only adds HfO₂ to HfO₂, which should shift nothing, yet its vacuum step lies 0.26 ± 0.05 V from that of the stack with no layer, for an unknown cause. So the zero of these shifts is unsure by about that much, and those from the blank were mostly more negative than the measured ones.", "threshold_shift_of_all_cells_V": {"mean": -0.373, "standard_error": 0.063, "cells": 126, "mean_from_the_stack_with_no_layer": -0.104}, "r2SCAN": {"vacuum_step_hafnia_less_silica_eV": -0.928, "slab_gap_eV": 2.927, "highest_filled_state_shares": {"O": 0.94, "Si": 0.0, "Hf": 0.04, "Ti": 0.01, "Te": 0.01}, "lowest_empty_state_shares": {"O": 0.18, "Si": 0.0, "Hf": 0.02, "Ti": 0.79, "Te": 0.01}, "threshold_shift_V": -0.301, "largest_force_left_eV_per_angstrom": 0.064, "dopants": {"Te": {"effective_coordination_number": 2.96, "oxygen_bond_angstrom": 1.872, "share_of_its_oxygens_on_Si": 0.0, "share_of_its_oxygens_on_Hf": 0.33}, "Ti": {"effective_coordination_number": 4.22, "oxygen_bond_angstrom": 1.844, "share_of_its_oxygens_on_Si": 0.27, "share_of_its_oxygens_on_Hf": 0.36}}, "Si_O_Si_bridges": 44, "oxygens_on_one_Si": 8, "O_O_bonds": 0}, "structure_from_the_learned_potentials": {"cell_angstrom": [10.5, 10.5, 29.0], "elements": "O Si O O Si Si O O O O O Si O Si O Si O O Si O O O O Si Si O Si O Si O Si O O O Si Si O O Si O O O Si O Si O Si Si Si O O O Si Si O O O Si O O O O O O O Si O O O O O O O O O Hf Hf O O O O O O O O Hf O O O O O O O Hf O O O O O O Hf Hf O O O O Hf O Hf Hf O O O Hf Hf O O O O Hf O O O Hf O Hf O O O Hf Hf Hf O Hf O Hf O Hf Hf Hf Hf O O Hf Ti O O O Ti O Te Ti O O O O O Ti Ti O O O Ti O O O Te O", "tags": "100000110010011000101101101111001010101110010001001100001110001000001010212211122222122112221212211112211111122111121221112122222222221111221111111111111111111111111111", "positions_angstrom": [[8.42, 9.38, 9.489], [5.124, 1.172, 6.08], [5.323, 3.706, 8.418], [8.865, 1.651, 5.783], [7.66, 2.62, 6.302], [10.136, 1.412, 6.753], [4.768, 1.024, 12.33], [3.549, 0.53, 10.208], [8.237, 4.099, 6.049], [4.528, 6.225, 8.424], [9.815, 10.109, 12.079], [8.641, 9.618, 7.91], [7.549, 8.554, 5.058], [3.283, 1.222, 11.659], [3.044, 2.822, 11.719], [0.167, 6.698, 8.444], [8.772, 8.165, 7.208], [3.753, 8.69, 8.885], [2.768, 9.96, 9.276], [9.89, 0.076, 7.631], [9.765, 3.959, 10.004], [5.404, 6.895, 18.332], [0.75, 8.021, 7.648], [8.612, 0.158, 13.106], [0.563, 0.15, 11.166], [2.434, 0.303, 7.944], [7.241, 8.719, 10.407], [7.865, 7.879, 11.624], [2.342, 3.833, 10.695], [3.481, 4.656, 9.936], [5.025, 7.752, 8.468], [9.002, 6.321, 5.239], [6.148, 1.871, 10.168], [10.246, 2.674, 7.782], [3.995, 2.901, 16.793], [6.013, 2.256, 8.615], [8.459, 1.548, 19.876], [3.163, 4.462, 7.02], [0.064, 2.694, 9.382], [1.282, 4.844, 11.398], [6.228, 9.85, 10.943], [3.552, 1.296, 5.7], [1.809, 5.321, 6.718], [2.886, 6.848, 18.125], [9.44, 5.14, 6.268], [1.423, 5.681, 8.271], [2.34, 0.419, 6.334], [10.276, 5.236, 10.885], [8.935, 7.883, 5.599], [7.305, 10.165, 7.185], [1.362, 9.637, 10.103], [9.062, 4.716, 17.784], [4.047, 4.688, 8.412], [1.264, 8.144, 6.099], [5.156, 1.198, 7.718], [0.493, 4.634, 5.998], [6.265, 7.815, 9.486], [6.157, 0.875, 11.458], [10.367, 1.342, 10.262], [9.471, 5.82, 7.745], [0.996, 1.225, 5.928], [10.416, 8.448, 5.195], [5.969, 8.229, 16.232], [2.024, 6.709, 5.852], [6.22, 2.295, 5.59], [6.49, 9.203, 6.137], [7.465, 2.416, 7.906], [5.609, 8.139, 6.992], [10.327, 6.654, 10.027], [2.268, 9.375, 5.811], [1.649, 2.983, 9.509], [5.518, 10.246, 5.402], [4.456, 5.038, 23.892], [3.018, 1.691, 19.749], [6.94, 10.287, 22.124], [8.415, 3.288, 23.511], [9.425, 6.846, 19.817], [5.554, 8.65, 20.25], [3.243, 8.764, 16.273], [1.691, 3.284, 22.125], [4.458, 8.536, 23.888], [6.938, 3.289, 22.129], [9.663, 3.296, 21.924], [4.459, 1.537, 23.889], [9.354, 3.785, 15.119], [5.826, 5.038, 22.419], [4.416, 10.29, 21.932], [9.247, 5.408, 12.1], [8.238, 5.255, 20.193], [1.691, 6.784, 22.128], [2.016, 1.532, 23.939], [9.71, 1.54, 23.877], [7.366, 3.374, 18.915], [0.577, 5.035, 22.41], [7.687, 9.52, 13.88], [7.27, 8.539, 23.94], [2.015, 5.032, 23.94], [0.564, 3.252, 18.752], [2.739, 10.205, 18.282], [5.545, 1.482, 20.247], [1.314, 1.348, 18.404], [0.58, 8.534, 22.408], [4.412, 6.79, 21.933], [2.975, 5.001, 20.011], [8.001, 7.012, 18.226], [7.918, 10.183, 18.286], [6.923, 1.495, 18.422], [4.606, 3.396, 15.403], [6.832, 8.58, 18.648], [0.581, 1.534, 22.408], [7.271, 1.537, 23.939], [3.113, 3.834, 17.805], [4.142, 6.109, 15.571], [9.409, 10.256, 19.822], [4.213, 3.286, 19.754], [2.016, 8.536, 23.939], [7.516, 1.103, 12.311], [6.94, 6.787, 22.129], [1.693, 10.285, 22.122], [1.474, 5.055, 18.506], [8.253, 8.545, 20.167], [6.983, 5.781, 14.002], [9.709, 5.04, 23.885], [9.274, 3.497, 19.8], [9.711, 8.536, 23.88], [8.416, 6.786, 23.512], [4.411, 3.293, 21.934], [9.663, 6.789, 21.923], [7.269, 5.037, 23.942], [3.161, 3.284, 23.518], [8.417, 10.286, 23.509], [5.828, 1.537, 22.417], [9.666, 10.288, 21.923], [3.163, 10.284, 23.515], [0.331, 8.505, 20.319], [6.954, 5.27, 18.476], [0.232, 10.032, 18.271], [4.087, 6.717, 19.896], [3.163, 6.784, 23.518], [5.829, 8.538, 22.417], [4.113, 10.365, 19.86], [7.771, 1.798, 16.642], [0.271, 5.181, 20.264], [1.547, 8.512, 18.696], [6.059, 9.015, 14.571], [0.348, 6.889, 18.31], [6.443, 5.017, 16.543], [3.144, 1.516, 16.573], [4.272, 7.314, 16.782], [3.025, 8.51, 20.114], [9.696, 5.337, 16.109], [4.037, 10.366, 16.621], [5.068, 10.437, 15.091], [0.992, 5.001, 16.475], [5.223, 7.911, 13.285], [1.827, 0.617, 12.141], [6.177, 5.799, 11.386], [9.305, 2.007, 15.742], [7.645, 6.22, 12.407], [5.518, 5.041, 20.118], [5.296, 10.27, 18.089], [4.377, 5.105, 13.262], [5.502, 4.978, 15.027], [0.436, 1.196, 20.248], [0.221, 1.661, 16.72], [9.364, 1.021, 14.212], [4.546, 6.511, 12.114], [5.151, 2.604, 17.93]]}, "structure_after_r2SCAN": {"cell_angstrom": [10.5, 10.5, 29.0], "elements": "O Si O O Si Si O O O O O Si O Si O Si O O Si O O O O Si Si O Si O Si O Si O O O Si Si O O Si O O O Si O Si O Si Si Si O O O Si Si O O O Si O O O O O O O Si O O O O O O O O O Hf Hf O O O O O O O O Hf O O O O O O O Hf O O O O O O Hf Hf O O O O Hf O Hf Hf O O O Hf Hf O O O O Hf O O O Hf O Hf O O O Hf Hf Hf O Hf O Hf O Hf Hf Hf Hf O O Hf Ti O O O Ti O Te Ti O O O O O Ti Ti O O O Ti O O O Te O", "tags": "100000110010011000101101101111001010101110010001001100001110001000001010212211122222122112221212211112211111122111121221112122222222221111221111111111111111111111111111", "positions_angstrom": [[8.428, 9.407, 9.487], [5.124, 1.172, 6.08], [5.323, 3.706, 8.418], [8.865, 1.651, 5.783], [7.66, 2.62, 6.302], [10.136, 1.412, 6.753], [4.821, 1.044, 12.33], [3.591, 0.548, 10.193], [8.237, 4.099, 6.049], [4.528, 6.225, 8.424], [9.899, 10.137, 12.08], [8.641, 9.618, 7.91], [7.549, 8.554, 5.058], [3.345, 1.242, 11.648], [3.102, 2.84, 11.705], [0.167, 6.698, 8.444], [8.772, 8.165, 7.208], [3.753, 8.69, 8.885], [2.798, 9.973, 9.275], [9.89, 0.076, 7.631], [9.803, 3.963, 9.997], [5.756, 7.06, 18.35], [0.75, 8.021, 7.648], [8.736, 0.246, 13.103], [0.629, 0.171, 11.159], [2.434, 0.303, 7.944], [7.25, 8.745, 10.397], [7.93, 7.934, 11.601], [2.373, 3.836, 10.688], [3.495, 4.675, 9.934], [5.025, 7.752, 8.468], [9.002, 6.321, 5.239], [6.18, 1.879, 10.167], [10.246, 2.674, 7.782], [4.336, 3.047, 16.819], [6.013, 2.256, 8.615], [8.819, 1.705, 19.881], [3.163, 4.462, 7.02], [0.099, 2.698, 9.373], [1.317, 4.847, 11.394], [6.249, 9.869, 10.957], [3.552, 1.296, 5.7], [1.809, 5.321, 6.718], [3.234, 7.007, 18.141], [9.44, 5.14, 6.268], [1.423, 5.681, 8.271], [2.34, 0.419, 6.334], [10.315, 5.235, 10.879], [8.935, 7.883, 5.599], [7.305, 10.165, 7.185], [1.409, 9.636, 10.112], [9.428, 4.889, 17.76], [4.047, 4.688, 8.412], [1.264, 8.144, 6.099], [5.156, 1.198, 7.718], [0.493, 4.634, 5.998], [6.267, 7.841, 9.485], [6.213, 0.895, 11.466], [10.417, 1.345, 10.249], [9.471, 5.82, 7.745], [0.996, 1.225, 5.928], [10.416, 8.448, 5.195], [6.3, 8.343, 16.221], [2.024, 6.709, 5.852], [6.22, 2.295, 5.59], [6.49, 9.203, 6.137], [7.465, 2.416, 7.906], [5.609, 8.139, 6.992], [10.345, 6.657, 10.027], [2.268, 9.375, 5.811], [1.684, 2.988, 9.497], [5.518, 10.246, 5.402], [4.822, 5.197, 23.882], [3.372, 1.849, 19.718], [7.307, 10.446, 22.115], [8.782, 3.446, 23.502], [9.778, 6.998, 19.811], [5.909, 8.824, 20.245], [3.605, 8.903, 16.265], [2.057, 3.443, 22.116], [4.825, 8.695, 23.879], [7.304, 3.447, 22.119], [10.029, 3.454, 21.914], [4.825, 1.696, 23.879], [9.686, 3.947, 15.126], [6.192, 5.197, 22.409], [4.782, 10.448, 21.922], [9.302, 5.409, 12.102], [8.599, 5.405, 20.184], [2.057, 6.942, 22.118], [2.382, 1.691, 23.929], [10.077, 1.698, 23.868], [7.753, 3.529, 18.889], [0.944, 5.193, 22.401], [7.902, 9.574, 13.898], [7.636, 8.697, 23.93], [2.382, 5.19, 23.931], [0.93, 3.398, 18.716], [3.085, 10.342, 18.28], [5.903, 1.632, 20.238], [1.651, 1.49, 18.348], [0.947, 8.692, 22.399], [4.778, 6.948, 21.924], [3.318, 5.156, 20.019], [8.352, 7.167, 18.221], [8.265, 10.346, 18.296], [7.278, 1.658, 18.435], [4.942, 3.477, 15.407], [7.194, 8.737, 18.663], [0.947, 1.692, 22.398], [7.638, 1.695, 23.929], [3.489, 4.034, 17.799], [4.406, 6.205, 15.643], [9.768, 10.415, 19.816], [4.551, 3.445, 19.764], [2.382, 8.694, 23.93], [7.584, 1.122, 12.301], [7.306, 6.946, 22.12], [2.06, 10.443, 22.113], [1.825, 5.208, 18.489], [8.609, 8.696, 20.164], [7.165, 5.937, 14.006], [10.075, 5.198, 23.875], [9.646, 3.645, 19.791], [10.077, 8.694, 23.87], [8.783, 6.944, 23.503], [4.777, 3.451, 21.924], [10.03, 6.947, 21.914], [7.635, 5.196, 23.932], [3.528, 3.442, 23.508], [8.783, 10.444, 23.5], [6.194, 1.695, 22.408], [10.033, 10.446, 21.914], [3.529, 10.442, 23.506], [0.686, 8.665, 20.31], [7.308, 5.421, 18.486], [0.581, 10.178, 18.255], [4.432, 6.868, 19.904], [3.529, 6.942, 23.508], [6.195, 8.696, 22.407], [4.463, 10.523, 19.86], [8.091, 1.965, 16.629], [0.628, 5.328, 20.243], [1.897, 8.662, 18.701], [6.268, 9.11, 14.576], [0.7, 7.043, 18.298], [6.733, 5.159, 16.561], [3.45, 1.677, 16.634], [4.611, 7.445, 16.808], [3.377, 8.663, 20.118], [10.06, 5.499, 16.095], [4.365, 10.515, 16.635], [5.387, 10.596, 15.097], [1.349, 5.158, 16.453], [5.348, 8.007, 13.323], [1.892, 0.639, 12.128], [6.199, 5.888, 11.422], [9.596, 2.153, 15.698], [7.726, 6.277, 12.369], [5.873, 5.184, 20.102], [5.634, 10.42, 18.069], [4.519, 5.194, 13.361], [5.769, 5.091, 15.068], [0.799, 1.355, 20.219], [0.517, 1.785, 16.674], [9.507, 1.177, 14.139], [4.613, 6.601, 12.224], [5.499, 2.752, 17.94]]}, "run_times": ["melt and quench of 2 cells with the learned potential PET-MAD, 64 runs (168 atoms): 2,744 to 5,994 s each on 4 vCPUs (AMD EPYC, Intel Xeon).", "r²SCAN relaxation, 128 runs (168 atoms): 97 to 1,153 s each on 16 vCPUs (AMD EPYC, Intel Xeon).", "HSE06 single point, 4 runs (168 atoms): 422 to 689 s each on 16 vCPUs (AMD EPYC, Intel Xeon)."]}